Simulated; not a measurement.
{"formula": "Ti5Nb2Co2Zn", "space_group": "P4/mbm", "property": "magnetic ground state among collinear orders", "method": {"name": "r²SCAN", "program": "dft", "known_error": "On metals of V to Ni other than oxides and halides in our tests, it told rightly whether a magnet has a net moment or is an antiferromagnet in 82 of 96, made strong magnets' net moments 14% too large on average, and gave moments to 13 of 22 that have no magnetic order. Its competing phases and elements may have used any of our builds. Put on one zero, their energies agreed within 0.13 meV per atom in nine of ten, but about one magnetic run in fifty ended in another state."}, "notes": ["r²SCAN puts the magnetic metals Cr, Fe and Co too low in energy beside many of their compounds, so one that has been made can seem unstable, most of all where that element is among its competing phases."], "values": {"magnetic_order": "none", "kind_of_order_is_decided_in_this_method": true, "net_moment_μB_per_formula_unit": 0.0}, "structure": {"cell": {"a": 10.205, "c": 3.026}, "sites": [["Ti", "2c", 0, 0.5, 0.5], ["Ti", "8j", 0.0646, 0.2065, 0.5], ["Nb", "4g", 0.1743, 0.6743, 0], ["Co", "4g", 0.3721, 0.8721, 0], ["Zn", "2a", 0, 0, 0]], "relaxed_in": "r²SCAN", "starting_structure": "a calculated one from the Alexandria database"}, "ground_state": {"method": "r²SCAN", "program": "dft", "energy_above_hull_meV_per_atom": 110}, "notes_on_the_results": {"notes": ["No lower state came from starting with parallel or opposed spins."]}}